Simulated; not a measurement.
{"material": "amorphous SiO₂/largely crystalline HfO₂ with an oxide layer of Mo, at 3.6×10¹⁴ cations/cm²", "family": "thinner and thicker dipole layers between amorphous silica and largely crystalline hafnia", "design": {"dopant": "Mo", "codopant": null, "share": 50, "cations": 4}, "added_cations_1e14_per_cm2": {"Mo": 3.63}, "method": "Learned potentials made this structure. NEP89 quenched the two films, and PET-MAD relaxed them, and then, with every mass set to 25 u, melted the middle of the stack at 5000 K, held it at 3200 K for 4.5 ps, cooled it to 1400 K in 9 ps and then to 100 K, and relaxed it. r²SCAN at 500 eV (PAW, Γ point, dipole correction) then relaxed it for up to 12 steps, towards 0.12 eV/Å. Atoms tagged 0 stayed where the potentials put them, and those tagged 2 moved as one body. The undoped stacks' and crystalline oxides' values were calculated beforehand in the DFT code, with the same PAW files. A threshold shift is the vacuum step of a blank, which is the same stack with a layer of HfO₂, less this stack's. The blank's layer has as many cations as this one. What HSE06 adds to the blank is taken from a blank with eight. No cell was tested for whether bonds still join the silica to the hafnia.", "check_against_measurements": "At this dose the method failed its check. With La, Al and Y, mean shifts from the blank were 0.165 V off, where predicting no shift gives 0.166, though the three came out in the measured order. From the stack with no layer, which wasn't the check's zero, they were 0.05 V off. The measured values were interpolated or scaled from other doses, and the other elements and quantities are unchecked at this one. No measured shift was compared for Mo.", "limits": "There is no silicon channel, gate metal or fixed charge, and the layer was put at the interface by hand. The potentials have no explicit long-range electrostatics. PET-MAD's energies favour large dipoles more than r²SCAN's do, so it probably exaggerates differences between layers. The slab's free faces can set its gap. The melt's height is fixed by an assumed volume for each oxide, which the added thickness mostly repeats.", "note": "This is one small glass. Its step scatters from glass to glass by 0.6 to 1.2 V, depending on the layer, so only the mean of many is a prediction. A state's shares are as the DFT code divides it among the atoms, and another division would give other shares.", "zero_of_the_shifts": "The blank only adds HfO₂ to HfO₂, which should shift nothing, yet its vacuum step lies 0.21 ± 0.05 V from that of the stack with no layer, for an unknown cause. So the zero of these shifts is unsure by about that much, and those from the blank were mostly more negative than the measured ones. This layer's mean shift is negative from the blank and positive from the stack with no layer, so the calculation doesn't show which way it moves a threshold.", "r2SCAN": {"vacuum_step_hafnia_less_silica_eV": -1.501, "slab_gap_eV": 2.034, "highest_filled_state_shares": {"O": 0.94, "Si": 0.01, "Hf": 0.04, "Mo": 0.01}, "lowest_empty_state_shares": {"O": 0.37, "Si": 0.02, "Hf": 0.01, "Mo": 0.6}, "threshold_shift_V": -0.385, "largest_force_left_eV_per_angstrom": 0.381, "dopants": {"Mo": {"effective_coordination_number": 4.15, "oxygen_bond_angstrom": 1.811, "share_of_its_oxygens_on_Si": 0.26, "share_of_its_oxygens_on_Hf": 0.53}}, "Si_O_Si_bridges": 44, "oxygens_on_one_Si": 8, "O_O_bonds": 0}, "structure_from_the_learned_potentials": {"cell_angstrom": [10.5, 10.5, 29.0], "elements": "O O Si O Si Si Si O O O O Si O O O O O O O Si O Si O Si O Si Si O O Si O Si O O O O O Si O O Si O Si Si O O Si O O O O Si Si O O O Si O Si O O O O O O O O Si O Si Si O Hf O O Hf O Hf O O Hf O Hf O O O O O Hf Hf O O Hf O O O O Hf O O Hf O O O O O O O Hf Hf O O O O Hf O Hf O Hf Hf O O Hf Hf Hf O O Hf O O Hf O Hf O O O O Hf O Hf O O O O O O O O O Mo O Mo O O O O O Mo O Mo", "tags": "0111000110110110100101010110110110111100010001011111101100011000100111012211111112222121122112112121121111221221212222211222112122222111221121211111111111111111", "positions_angstrom": [[1.367, 3.552, 9.13], [1.233, 5.167, 11.52], [6.756, 5.041, 9.69], [4.41, 4.664, 12.473], [2.68, 0.043, 7.335], [1.785, 3.06, 7.633], [7.221, 2.867, 6.018], [4.818, 9.909, 12.929], [8.942, 8.832, 10.938], [1.906, 1.447, 7.566], [6.339, 8.598, 11.225], [4.894, 8.642, 11.954], [5.672, 4.278, 8.722], [8.647, 9.961, 16.285], [4.682, 7.242, 12.721], [3.459, 10.0, 8.681], [2.825, 3.115, 13.937], [0.466, 3.497, 6.708], [2.461, 7.602, 8.66], [10.429, 1.551, 12.403], [6.526, 1.433, 5.617], [1.045, 8.509, 13.503], [8.234, 2.994, 7.371], [7.509, 9.549, 10.678], [9.153, 5.465, 6.641], [5.373, 5.905, 12.151], [7.78, 0.458, 13.173], [6.089, 9.77, 6.851], [7.432, 0.396, 11.575], [5.012, 0.872, 13.576], [8.081, 5.749, 8.959], [10.447, 9.421, 10.894], [0.134, 2.932, 11.584], [5.876, 3.805, 6.231], [1.439, 5.128, 16.528], [0.963, 8.724, 11.916], [5.728, 5.995, 10.55], [1.345, 3.698, 10.77], [10.291, 7.312, 7.954], [7.688, 7.738, 7.429], [4.943, 3.433, 7.542], [7.98, 9.477, 13.785], [8.811, 6.591, 7.761], [9.366, 3.856, 6.488], [3.839, 0.305, 6.187], [3.758, 8.617, 10.805], [5.399, 0.698, 6.583], [2.745, 3.06, 11.237], [9.278, 5.664, 12.094], [6.79, 5.767, 12.901], [2.505, 8.896, 14.102], [0.239, 5.519, 12.79], [7.938, 4.788, 12.318], [5.242, 8.067, 8.641], [7.457, 4.15, 10.886], [1.116, 1.23, 13.515], [3.756, 8.474, 9.212], [8.5, 3.417, 5.099], [6.584, 8.789, 8.018], [4.682, 2.002, 12.477], [0.742, 6.89, 13.613], [1.533, 9.385, 7.038], [3.312, 3.668, 7.331], [7.314, 9.8, 9.067], [6.551, 1.12, 13.992], [0.505, 9.265, 9.431], [5.182, 1.82, 7.774], [8.989, 9.031, 15.006], [9.103, 1.375, 13.281], [3.672, 3.251, 12.547], [1.046, 8.33, 8.217], [10.449, 0.489, 11.212], [8.484, 9.529, 22.367], [4.986, 0.464, 23.894], [8.653, 4.993, 16.328], [1.568, 10.356, 18.355], [1.408, 6.697, 19.907], [1.599, 5.148, 18.433], [6.704, 9.126, 18.339], [5.099, 1.481, 20.015], [10.231, 2.745, 19.835], [10.232, 5.397, 22.085], [1.48, 4.278, 22.371], [3.234, 0.141, 22.082], [3.232, 5.388, 22.076], [10.254, 9.47, 18.312], [10.234, 0.146, 22.074], [1.556, 9.27, 20.194], [10.437, 6.033, 15.688], [6.734, 6.864, 23.467], [1.482, 0.463, 23.895], [3.41, 0.855, 18.493], [3.176, 7.736, 19.756], [1.479, 2.905, 23.845], [6.572, 1.083, 18.104], [6.05, 3.894, 15.566], [4.979, 2.906, 23.849], [8.489, 5.25, 18.489], [3.232, 2.862, 21.889], [5.004, 6.716, 20.125], [6.818, 2.566, 19.728], [8.481, 5.716, 23.901], [4.826, 9.299, 20.002], [10.223, 4.007, 18.37], [1.544, 3.918, 20.264], [3.352, 6.291, 18.315], [10.232, 8.12, 21.888], [6.733, 8.118, 21.884], [6.786, 7.74, 19.793], [10.234, 6.867, 23.473], [4.983, 5.715, 23.89], [6.736, 3.891, 18.293], [10.234, 2.87, 21.887], [8.444, 3.968, 20.256], [3.234, 6.861, 23.464], [3.233, 8.114, 21.88], [10.235, 1.613, 23.469], [6.735, 0.145, 22.077], [6.734, 1.611, 23.472], [3.256, 2.515, 19.783], [3.342, 3.813, 18.325], [8.484, 0.463, 23.895], [1.483, 9.528, 22.366], [3.234, 1.611, 23.473], [10.224, 7.877, 19.684], [1.278, 1.508, 19.48], [8.483, 8.158, 23.84], [5.031, 5.206, 18.681], [4.982, 8.156, 23.838], [8.485, 2.905, 23.843], [4.983, 4.273, 22.37], [6.734, 5.393, 22.079], [8.484, 4.28, 22.372], [5.02, 3.978, 20.279], [1.518, 2.534, 16.168], [8.476, 9.223, 20.155], [1.485, 8.157, 23.839], [4.984, 9.527, 22.366], [2.766, 8.77, 18.011], [8.345, 10.282, 18.206], [1.485, 5.716, 23.896], [8.676, 1.489, 19.377], [6.728, 2.866, 21.892], [1.99, 0.04, 16.207], [8.072, 3.688, 13.504], [4.148, 7.55, 15.86], [10.107, 6.555, 18.014], [9.026, 7.478, 15.336], [6.71, 6.365, 18.267], [7.719, 3.689, 15.35], [4.694, 9.944, 16.921], [2.205, 1.615, 14.958], [8.544, 6.677, 20.01], [8.209, 2.239, 16.077], [0.051, 4.668, 14.143], [1.372, 7.651, 16.082], [4.014, 1.022, 14.858], [5.135, 10.498, 18.484], [10.454, 9.367, 14.313], [2.835, 8.589, 15.982]]}, "structure_after_r2SCAN": {"cell_angstrom": [10.5, 10.5, 29.0], "elements": "O O Si O Si Si Si O O O O Si O O O O O O O Si O Si O Si O Si Si O O Si O Si O O O O O Si O O Si O Si Si O O Si O O O O Si Si O O O Si O Si O O O O O O O O Si O Si Si O Hf O O Hf O Hf O O Hf O Hf O O O O O Hf Hf O O Hf O O O O Hf O O Hf O O O O O O O Hf Hf O O O O Hf O Hf O Hf Hf O O Hf Hf Hf O O Hf O O Hf O Hf O O O O Hf O Hf O O O O O O O O O Mo O Mo O O O O O Mo O Mo", "tags": "0111000110110110100101010110110110111100010001011111101100011000100111012211111112222121122112112121121111221221212222211222112122222111221121211111111111111111", "positions_angstrom": [[1.367, 3.552, 9.13], [1.316, 4.921, 11.494], [6.769, 5.027, 9.688], [4.474, 4.681, 12.504], [2.68, 0.043, 7.335], [1.785, 3.06, 7.633], [7.221, 2.867, 6.018], [4.856, 9.96, 12.829], [8.96, 8.608, 10.838], [1.906, 1.447, 7.566], [6.377, 8.608, 11.206], [4.933, 8.646, 11.916], [5.672, 4.278, 8.722], [9.224, 9.703, 16.128], [4.758, 7.255, 12.689], [3.459, 10.0, 8.681], [2.992, 2.955, 13.876], [0.466, 3.497, 6.708], [2.461, 7.602, 8.66], [10.682, 1.298, 12.535], [6.526, 1.433, 5.617], [1.298, 8.124, 13.284], [8.234, 2.994, 7.371], [7.598, 9.476, 10.646], [9.153, 5.465, 6.641], [5.439, 5.916, 12.139], [8.056, 0.319, 13.167], [6.089, 9.77, 6.851], [7.717, 0.302, 11.565], [5.264, 0.856, 13.5], [8.081, 5.749, 8.959], [10.496, 9.11, 10.913], [0.429, 2.556, 11.553], [5.876, 3.805, 6.231], [1.931, 4.925, 16.267], [1.004, 8.123, 11.694], [5.749, 5.99, 10.535], [1.513, 3.486, 10.755], [10.291, 7.312, 7.954], [7.688, 7.738, 7.429], [4.943, 3.433, 7.542], [8.265, 9.315, 13.714], [8.811, 6.591, 7.761], [9.366, 3.856, 6.488], [3.839, 0.305, 6.187], [3.769, 8.622, 10.802], [5.399, 0.698, 6.583], [2.993, 2.964, 11.153], [9.382, 5.458, 12.142], [6.876, 5.81, 12.856], [2.755, 8.586, 13.815], [0.36, 5.223, 12.777], [7.956, 4.731, 12.334], [5.242, 8.067, 8.641], [7.461, 4.127, 10.888], [1.349, 1.017, 13.657], [3.756, 8.474, 9.212], [8.5, 3.417, 5.099], [6.584, 8.789, 8.018], [5.011, 2.081, 12.487], [1.028, 6.526, 13.587], [1.533, 9.385, 7.038], [3.312, 3.668, 7.331], [7.314, 9.8, 9.067], [6.788, 0.921, 13.95], [0.505, 9.265, 9.431], [5.182, 1.82, 7.774], [9.338, 8.753, 14.831], [9.31, 1.322, 13.367], [3.855, 3.207, 12.51], [1.046, 8.33, 8.217], [10.637, 0.054, 11.555], [9.188, 8.957, 22.123], [5.69, -0.108, 23.65], [9.094, 4.599, 16.218], [2.228, 9.864, 18.215], [2.058, 6.151, 19.428], [2.417, 4.554, 18.061], [7.354, 8.634, 18.113], [5.816, 0.936, 19.792], [10.955, 2.32, 19.595], [10.935, 4.824, 21.842], [2.183, 3.705, 22.127], [3.938, -0.431, 21.839], [3.936, 4.816, 21.832], [10.923, 8.998, 18.12], [10.938, -0.426, 21.831], [2.254, 8.692, 19.954], [10.772, 5.776, 15.621], [7.437, 6.292, 23.224], [2.185, -0.109, 23.652], [4.08, 0.265, 18.413], [3.864, 7.189, 19.436], [2.183, 2.333, 23.601], [7.321, 0.594, 17.958], [6.216, 4.123, 16.016], [5.682, 2.334, 23.605], [9.137, 4.791, 18.382], [3.935, 2.29, 21.645], [5.648, 6.154, 19.829], [7.539, 2.039, 19.52], [9.184, 5.144, 23.658], [5.507, 8.725, 19.766], [10.922, 3.685, 18.193], [2.291, 3.408, 20.01], [4.09, 5.773, 17.956], [10.936, 7.547, 21.644], [7.436, 7.546, 21.641], [7.395, 7.222, 19.56], [10.937, 6.294, 23.23], [5.686, 5.143, 23.646], [7.525, 3.38, 18.105], [10.938, 2.298, 21.644], [9.153, 3.429, 20.06], [3.937, 6.289, 23.22], [3.936, 7.542, 21.636], [10.938, 1.041, 23.225], [7.438, -0.427, 21.834], [7.437, 1.039, 23.229], [3.981, 1.997, 19.556], [4.052, 3.227, 18.006], [9.188, -0.109, 23.651], [2.186, 8.956, 22.123], [3.937, 1.039, 23.229], [10.86, 7.359, 19.433], [1.955, 1.031, 19.267], [9.186, 7.586, 23.597], [5.744, 4.645, 18.286], [5.686, 7.584, 23.594], [9.188, 2.333, 23.599], [5.686, 3.701, 22.126], [7.437, 4.82, 21.835], [9.187, 3.708, 22.129], [5.706, 3.432, 19.975], [1.954, 2.281, 16.315], [9.14, 8.7, 19.935], [2.189, 7.584, 23.596], [5.688, 8.955, 22.123], [3.468, 8.314, 17.691], [9.026, 9.797, 18.069], [2.189, 5.143, 23.653], [9.443, 1.015, 19.147], [7.432, 2.294, 21.648], [2.486, -0.269, 16.061], [7.933, 3.632, 13.546], [4.456, 7.207, 15.424], [10.426, 6.29, 17.714], [9.326, 7.19, 15.138], [7.392, 5.88, 18.048], [7.79, 3.584, 15.414], [5.461, 9.699, 16.648], [2.545, 1.448, 14.983], [9.188, 6.159, 19.903], [8.12, 2.002, 15.852], [0.192, 4.328, 14.086], [1.691, 7.428, 15.922], [4.363, 1.032, 14.843], [5.85, 10.007, 18.272], [10.756, 9.053, 14.059], [3.182, 8.261, 15.686]]}, "run_times": ["melt and quench of 2 cells with the learned potential PET-MAD, 64 runs (160 atoms): 2,015 to 5,347 s each on 4 vCPUs (AMD EPYC, Intel Xeon).", "r²SCAN relaxation, 128 runs (160 atoms): 120 to 696 s each on 16 vCPUs (AMD EPYC, Intel Xeon).", "HSE06 single point, 4 runs (160 atoms): 704 to 788 s each on 16 vCPUs (AMD EPYC, Intel Xeon)."]}